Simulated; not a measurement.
{"formula": "MnSnTe2", "space_group": "R-3m", "property": "Bader charges", "method": {"name": "r²SCAN+rVV10, with Bader's analysis of the density", "program": "our DFT code", "known_error": "In our tests on over 100 crystals, our DFT code's and VASP's mean charges of an element differed by 0.01 e in the median, and by about 0.3 e at most, in perchlorates, where our DFT code's match a calculation with all the electrons."}, "notes": ["A Bader charge is not an oxidation state: in a salt it's usually smaller, and in an alloy it also counts how the atoms share the space.", "Our own script averages the atoms' charges, and gives any maximum of the density on a bond between two like atoms of a non-metal or metalloid to those atoms.", "Electrons between the atoms, as in an electride, count as an atom's unless the density has a maximum there.", "The values leave out spin–orbit coupling.", "The remaining notes are on the crystal's structure and ground state.", "r²SCAN+rVV10 can give a metal moments that are too large, or that the real one lacks, and can choose the wrong order."], "caution": "The crystal's structure or ground state is in some doubt; see the notes after the results.", "values": {"mean_charges_e": {"Mn": 0.99, "Sn": 0.72, "Te": -0.85}, "mean_basin_volumes_Å3": {"Mn": 14.7, "Sn": 25.0, "Te": 36.3}}, "structure": {"cell": {"a": 4.279, "c": 21.269}, "sites": [["Mn", "3a", 0, 0, 0], ["Sn", "3b", 0, 0, 0.5], ["Te", "6c", 0, 0, 0.2588]], "relaxed_in": "r²SCAN+rVV10", "starting_structure": "a calculated one from the Alexandria database"}, "ground_state": {"method": "r²SCAN+rVV10", "program": "our DFT code", "energy_above_hull_meV_per_atom": 54, "magnetic_order": "antiferromagnetic"}, "notes_on_the_results": {"notes": ["The remaining notes are on the crystal's structure and ground state.", "A non-collinear magnetic order, of which none was calculated, is likely to be lower."]}, "run_times": {"this_property": ["Our DFT code, r²SCAN+rVV10 single point with Bader charges (8 atoms, 1,024 k-points, spin-polarised): 44 s on 16 vCPUs (AMD EPYC)."]}}